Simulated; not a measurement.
{"formula": "Ca3BiP", "space_group": "R-3c", "property": "band gap", "method": {"name": "HSE06, without phonons or spin–orbit coupling, but for the values that name the coupling", "program": "dft", "known_error": "In our tests on 56 compounds of Tl, Pb or Bi, HSE06 without spin–orbit coupling missed the measured gap by 0.5 eV on average, and was usually too wide."}, "notes": ["The change that spin–orbit coupling makes to the gap is from HSE06 made self-consistent with it.", "In our tests on 16 gaps under 4 eV, HSE06 with the coupling was 0.2 eV narrower than measured on average, and it can be 1 eV narrower in an ionic crystal."], "caution": "The crystal's structure or ground state is in some doubt; see the notes after the results.", "structure": {"cell": {"a": 7.702, "c": 18.122}, "sites": [["Ca", "18e", 0.4183, 0, 0.25], ["Bi", "6a", 0, 0, 0.25], ["P", "6b", 0, 0, 0]], "relaxed_in": "r²SCAN+rVV10", "starting_structure": "a calculated one from the Alexandria database"}, "values": {"band_gap_eV": 1.08, "gap_type": "direct", "valence_top_at": "Γ", "conduction_bottom_at": "Γ", "least_direct_gap_eV": 1.08, "band_gap_with_spin_orbit_eV": 0.8, "least_direct_gap_with_spin_orbit_eV": 0.8}, "ground_state": {"method": "r²SCAN+rVV10", "program": "dft", "energy_above_hull_meV_per_atom": 29, "band_gap_eV": 1.09, "band_gap_with_spin_orbit_eV": 0.86, "magnetic_order": "none"}, "notes_on_the_results": {"notes": ["The remaining notes are on the crystal's structure and ground state.", "The crystal lies 29 meV per atom above another structure of this formula, one from OQMD in space group Pnma."]}, "run_times": {"this_property": ["HSE06 single point with band energies (10 atoms, 4×4×4 k-mesh, bands at 1 k-point): 23 s on 16 vCPUs (AMD EPYC).", "HSE06 single point (10 atoms, 16 k-points): 8 s on 16 vCPUs (AMD EPYC).", "HSE06+SOC single point (10 atoms, 16 k-points): 30 s on 16 vCPUs (AMD EPYC).", "Together these used 16 vCPU-minutes."]}}